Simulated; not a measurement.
{"formula": "Hg3Se2Br2", "space_group": "C2/m", "property": "an insulator's quasiparticle gap, as photoemission measures it", "method": {"name": "G₀W₀, starting from the crystal as relaxed in r²SCAN+rVV10", "program": "dft", "settings": {"start": "r²SCAN"}, "as_run": ["G₀W₀ from r²SCAN, by the DFT code, on the structure that r²SCAN+rVV10 relaxed in the DFT code, with the screening's full dependence on frequency and without spin–orbit coupling or phonons."], "by_quantity": ["band gap, least direct gap: G₀W₀ from r²SCAN"], "in_general": "One step of many-body perturbation theory corrects a starting functional's band edges for screened exchange and correlation. Excitons, phonons and spin–orbit coupling, which usually lower absorption edges, are left out. Started from r²SCAN it averaged 0.1 eV above 24 simple solids' measured gaps, and started from HSE06 0.3, scattering by 0.2. From r²SCAN, shallow filled d levels left gaps too narrow, by 1.4 eV in CuCl and 0.5 in ZnO, probably partly because our basis is incomplete. The DFT code calculates the quasiparticle levels. Our own scripts extrapolate them in plane waves and k-points, interpolate the corrections onto the crystal's denser bands, and for heavy atoms may estimate spin–orbit coupling from its effect in r²SCAN."}, "notes": ["G₀W₀ from r²SCAN, by the DFT code, on the structure that r²SCAN+rVV10 relaxed in the DFT code, with the screening's full dependence on frequency and without spin–orbit coupling or phonons."], "values": {"band_gap_by_G₀W₀_from_r²SCAN_in_eV": 2.7, "least_direct_gap_by_G₀W₀_from_r²SCAN_in_eV": 2.83, "excess_of_the_least_direct_gap_over_the_band_gap_by_G₀W₀_from_r²SCAN_in_eV": 0.13}, "structure": {"cell": {"a": 17.515, "b": 9.339, "c": 9.889, "beta": 90.53}, "sites": [["Hg", "4e", 0.25, 0.25, 0], ["Hg", "4g", 0, 0.2382, 0], ["Hg", "4i", 0.2262, 0, 0.2842], ["Hg", "4i", 0.4723, 0, 0.7263], ["Hg", "8j", 0.1231, 0.224, 0.7044], ["Se", "8j", 0.0202, 0.232, 0.2535], ["Se", "8j", 0.2334, 0.268, 0.2538], ["Br", "4i", 0.1173, 0, 0.5057], ["Br", "4i", 0.1272, 0, 0.9764], ["Br", "4i", 0.3762, 0, 0.4718], ["Br", "4i", 0.3768, 0, 0.0259]], "relaxed_in": "r²SCAN+rVV10", "starting_structure": "a measured one from the Crystallography Open Database"}, "notes_on_the_results": {"notes": ["Band gap by G₀W₀: 2.70 eV, indirect, from the zone-boundary point k = (1, 0, 0) to Γ. The least direct gap is 2.83 eV, at Γ. Here k is in the reciprocal axes of the conventional cell.", "In r²SCAN without rVV10, G₀W₀'s two edge states lie 1.78 eV apart. With bare exact exchange in place of r²SCAN's exchange and correlation they would lie 7.9 eV apart, so screening takes back 5.2 eV. The quasiparticles' weights Z are 0.77 at the top and 0.80 at the bottom.", "Convergence: 8 k-points, with the screening and the empty bands cut off at 100 eV, give an unconverged 2.60 eV. Extrapolating the mesh, from 4 and 8 points, changes that by 0.00 eV. Extrapolating the basis, by runs with harder PAW files and cutoffs of up to 260 eV on a coarser mesh, and by a remainder that is fitted to higher cutoffs in small cells, changes it by +0.10 eV. The numerical error is about ±0.06 eV, mostly from the basis.", "Spin–orbit coupling narrows r²SCAN's gap by 0.05 eV, and with its effect on each edge G₀W₀ would give about 2.65 eV."], "on_the_method": {"caveats": ["The numerical error is about ±0.06 eV, mostly from the basis."], "uncertainty_of_the_calculation": {"band gap": "0.06 eV"}}}, "run_times": {"this_calculation": ["G₀W₀@r²SCAN quasiparticle energies with their ground state, 3 runs (28 atoms): from 44 s (1 k-point, 2,228 bands, 105 eV screening cutoff) to 89 s (4 k-points, 2,048 bands, 100 eV screening cutoff) on 16 vCPUs, summing to 3.3 min.", "G₀W₀@r²SCAN quasiparticle energies with their ground state, 2 runs (28 atoms): 2.4 min (2×2×2 k-mesh, 2,048 bands, 100 eV screening cutoff) and 3.5 min (1 k-point, 7,951 bands, 260 eV screening cutoff) on 60 vCPUs (AMD EPYC).", "G₀W₀@r²SCAN quasiparticle energies with their ground state (28 atoms, 1 k-point, 2,048 bands, 100 eV screening cutoff): 48 s on 4 vCPUs (AMD EPYC).", "r²SCAN single point (28 atoms, 18 k-points): 31 s on 4 vCPUs (AMD EPYC).", "r²SCAN single point (28 atoms, 50 k-points): 51 s on 16 vCPUs (Intel Xeon).", "r²SCAN single point with band energies, 2 runs (28 atoms, 18 k-points): 18 s (bands at 10 k-points) and 29 s (bands at 51 k-points) on 16 vCPUs.", "r²SCAN+SOC single point with band energies (28 atoms, 18 k-points, with a search for the band edges over many further k-points): 54 s on 16 vCPUs (AMD EPYC).", "Together these used 7.5 vCPU-hours."]}}